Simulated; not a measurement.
{"formula": "Y3PdCu2", "space_group": "Cmmm", "property": "plasma frequency and Fermi velocity", "method": {"name": "r²SCAN", "program": "The DFT code and BoltzTraP2 26.3.1", "known_error": "In our tests on 28 metals, its plasma frequencies missed the measured ones by 13% in the median and were mostly too high, most of all in the magnets Fe and FeSn, at 1.7 and 2.6 times the measured."}, "notes": ["BoltzTraP2 interpolated the bands from 1870 irreducible k-points. The sums over the Fermi surface are at 300 K, without spin–orbit coupling. The plasma frequency is Drude's, unscreened. All electrons are taken to have one mean free path λ, which isn't calculated. Correlations that make electrons heavier are left out."], "values": {"plasma_frequency_eV": 4.73, "rms_fermi_velocity_1e5_m_per_s": 5.16, "resistivity_times_mean_free_path_1e-16_ohm_m2": 12.3, "lowest_plasma_frequency_eV": 4.16, "highest_plasma_frequency_eV": 5.19, "resistivity_times_mean_free_path_along_best_axis_1e-16_ohm_m2": 10.3, "resistivity_times_mean_free_path_along_worst_axis_1e-16_ohm_m2": 15.8}, "structure": {"cell": {"a": 4.916, "b": 14.764, "c": 3.473}, "sites": [["Y", "2a", 0, 0, 0], ["Y", "4i", 0, 0.3322, 0], ["Pd", "2c", 0.5, 0, 0.5], ["Cu", "4j", 0, 0.1665, 0.5]], "relaxed_in": "r²SCAN", "starting_structure": "a calculated one from the Alexandria database"}, "ground_state": {"method": "r²SCAN", "program": "dft", "energy_above_hull_meV_per_atom": 34, "magnetic_order": "none"}, "notes_on_the_results": {"notes": ["The plasma frequency is 5.19 eV along c, 4.77 along a and 4.16 along b, with a root mean square of 4.73. On their own k-mesh, these sums have 0.67 states per eV and atom at the Fermi level.", "The resistivity times λ is 10.3 × 10⁻¹⁶ Ω m² along c, 11.9 along a and 15.8 along b, with a harmonic mean of 12.3."]}, "run_times": {"this_property": ["r²SCAN single point with band energies (6 atoms, 336 k-points, bands at 112 k-points): 29 s on 4 vCPUs (Intel Xeon).", "r²SCAN single point with band energies, 7 runs (6 atoms, 336 k-points): from 6 s (bands at 288 k-points) to 26 s (bands at 935 k-points) on 16 vCPUs, summing to 88 s.", "BoltzTraP2, band interpolation and Boltzmann transport, 4 runs (6 atoms, 5 bands): from 6 s (112 irreducible k-points) to 20 s (1,870 irreducible k-points) on 4 vCPUs (AMD EPYC), summing to 41 s.", "Together these used 28 vCPU-minutes."]}}